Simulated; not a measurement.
{"formula": "Ga7BN8", "space_group": "Cm", "property": "point defect", "of": {"defect": "Mg on Ga's site", "site": ["Ga", "4b", 0.3446, 0.2446, 0.1737]}, "method": {"name": "HSE06 supercell at one k-point, with the atoms relaxed from where r²SCAN left them after a search in PBEsol, and corrected for its size, with r²SCAN's changes of energy in a larger supercell of 128 atoms", "program": "VASP 6.6.1, with our DFT code for the band gap and the permittivities, and pydefect 0.10.1 for the correction", "known_error": "Only two deep acceptors' levels were checked, which were 0.06 and 0.13 eV deeper than measured; it binds localised holes less deeply than our study in r²SCAN, by up to 2 eV in the widest gaps; those tests had no larger supercell and no relaxation in the hybrid."}, "notes": ["Only the nearest neighbours are listed, so longer bonds may be left out. An element's sites are numbered in the order in which the structure lists them.", "The remaining notes are on the crystal's structure and ground state.", "The gap in r²SCAN is typically 20 to 30% too narrow, by our tests."], "caution": "Some of these results are doubtful; see the notes after them.", "values": {"host_band_gap_eV": 3.43, "stable_charges": null, "transition_levels": [{"charges": "+2/-1", "above_valence_band_eV": null, "below_conduction_band_eV": null}]}, "structure": {"cell": {"a": 10.127, "b": 6.215, "c": 7.377, "beta": 133.1}, "sites": [["Ga", "2a", 0, 0, 0], ["Ga", "2a", 0.0972, 0, 0.6761], ["Ga", "2a", 0.5184, 0, 0.0025], ["Ga", "4b", 0.2661, 0.2506, 0.5136], ["Ga", "4b", 0.3446, 0.2446, 0.1737], ["B", "2a", 0.5934, 0, 0.6744], ["N", "2a", 0.3287, 0, 0.0038], ["N", "2a", 0.4301, 0, 0.6711], ["N", "2a", 0.792, 0, 0.9683], ["N", "2a", 0.9101, 0, 0.6752], ["N", "4b", 0.0777, 0.2775, 0.5267], ["N", "4b", 0.1548, 0.2452, 0.1754]], "relaxed_in": "r²SCAN", "starting_structure": "an ordered model of a disordered alloy, made by putting other elements into a structure from the Materials Project or the Crystallography Open Database and relaxing it with the learned potential PET-OMat"}, "ground_state": {"method": "r²SCAN", "program": "our DFT code", "energy_above_hull_meV_per_atom": 136, "magnetic_order": "none"}, "notes_on_the_results": {"notes": ["Charges from +3 to −1 were calculated, in a supercell of 64 atoms whose images lie 9.6 Å apart. There, at one mean-value k-point, away from Γ, VASP relaxed 65 defect structures with PBEsol, and then, with r²SCAN, the best at each charge that the defect held. A relaxation stops, often at its first step in the second functional, once it is predicted to gain under 4 meV more in the first or 8 meV in the second, and that gain is counted. One that runs out of steps may have up to 50 meV left. The size correction (after Kumagai and Oba) uses a static permittivity of 10.2 to 10.7 by axis. Each of three sites of Ga had its own search through the charges. The numbers here are for the site Ga5, on which the defect costs least in r²SCAN, to within 0.05 eV, at a charge of +1. Of the five sites that Ga has, only three were calculated.", "VASP then relaxed the perfect cell and six of the defect's structures in HSE06, on the same lattice. The perfect cell's atoms moved by up to 0.01 Å, which gained 0.00 eV, and the defect's structures were given the same moves beforehand. The valence-band top is the perfect cell's highest level, moved by r²SCAN's step from its k-point to the true top. The gap of 3.43 eV is HSE06's by our DFT code on r²SCAN's structure, plus the 0.03 eV by which relaxing widened it at the cell's k-point.", "The study in r²SCAN has these doubts. At a charge of +1, but for the move of the valence-band top to HSE06's, holes are bound hardly more deeply than in the perfect crystal, if at all, and may lie on the host. So that charge isn't counted. The charge 0 misses being stable by 0.19 eV. But its hole is taken to move with the valence-band top from r²SCAN to HSE06, which adds 0.57 eV, while those at +1 aren't, in much the same structure. So it may be stable, and its energy and levels aren't settled. Whether a charge more positive than 0 is stable isn't known, since that turns on an energy that this method can't give. The hybrid started only from its structures, so a level beside a charge of +1 isn't settled here either.", "With r²SCAN, VASP also relaxed the states that are stable or nearly so in a larger supercell, of 128 atoms whose images lie 11.9 Å apart, and corrected them likewise. That changed their energies by +0.26 eV at +1, −0.12 eV at 0 and +0.03 eV at −1. HSE06 wasn't run in that cell, and its energies at those charges are given the same changes. A still larger cell might move a level by up to as much again, either way.", "As the Fermi level rises through the gap, the defect's charge seems to go from +2 to −1. (+2/−1) isn't settled, and came out 0.79 eV above the valence-band top and 2.64 eV below the conduction-band bottom. It takes more than one electron at once (negative U), and there the charge +1 lies 0.20 eV higher and 0 lies 0.64 eV higher by a hydrogen-like estimate.", "Counting from the valence-band top, the study from r²SCAN's energies, in HSE06's gap of 3.40 eV on r²SCAN's structure, has (+1/−1) at 0.57 eV. Not all of that study's levels are settled.", "At a charge of −1, it has 4 N at 1.99 to 2.08 Å, where Ga had 4 N at 1.90 to 2.00 Å. At a charge of +2, with one unpaired electron and 82% of the atoms' spin on two N, it has 4 N at 1.92 to 2.08 Å, where Ga had 4 N at 1.90 to 2.00 Å, and lies 0.3 Å off the site, and 2 N atoms have moved 1.3 Å off their sites.", "The defect's own relaxation in HSE06 gained 0.02 eV at +3, 0.01 eV at +2, 0.01 eV at +1, 0.01 eV at 0 and 0.01 eV at −1.", "The levels on the other sites are only for information, and are from r²SCAN's energies in the first supercell, counted from HSE06's valence-band top. On Ga4 it costs 0.19 eV more in mid-gap, and has (0/−1) at 0.86 eV. On Ga3 it costs 0.29 eV more in mid-gap, and has (0/−1) at 0.43 eV.", "HSE06 often makes so wide a gap too narrow, by a few tenths of an eV or, in the widest, by over 2 eV, so levels may lie further from one edge or both than is given, and one just inside the true gap may be missed."]}, "run_times": {"this_property": ["Our DFT code, r²SCAN single point (16 atoms, 63 k-points): 9 s on 4 vCPUs (AMD EPYC 9R45).", "Our DFT code, HSE06 single point with band energies (16 atoms, 63 k-points, bands at 2 k-points): 90 s on 16 vCPUs (AMD EPYC).", "Our DFT code, r²SCAN single point with band energies (16 atoms, 108 k-points, bands at 4 k-points): 35 s on 4 vCPUs (Intel Xeon).", "Our DFT code, r²SCAN DFPT Γ-point phonons, permittivity and Born charges with their ground state (16 atoms, 100 k-points, further k-points of its own for the field's response): 64 s on 16 vCPUs (AMD EPYC).", "pydefect, finite-size charge corrections, 84 runs: 2 to 4 s each on 4 vCPUs, summing to 3.4 min.", "Its runs, timed or not, include those on the perfect crystal, and the semilocal search for the defect's structures."]}}